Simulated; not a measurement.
{"step": "chain-C6* → 2 CCC*", "abbreviations": {"chain-C6": "a chain of bare carbon atoms, C6"}, "face": "tetragonal MoSi₂(112)", "about": "Part of a survey of atoms and small clusters of C, B, Si and P, some with N or O, which a precursor or co-reactant might leave in the thermal atomic layer deposition of MoSi2 on itself. The slab was cut from the crystal at rev-vdW-DF2's lattice (a = 3.215, c = 7.867 Å), and is 8.3 Å thick, with its lowest 57% of atoms held and Si outermost. In rev-vdW-DF2 it had the lowest surface energy of 19 endings of 9 low-index faces that aren't polar, each in its smallest cell, at chemical potentials midway between those of the film's equilibria with its two neighbouring solids. In rev-vdW-DF2's tests of this slab with Cl, CO and an adatom, a finer k-mesh than the energies' moved an energy of adsorption by up to 0.02 eV (1.8%), a wider cell (where the site was the same) by 0.03 eV (2.3%), and more held layers by 0.09 eV (7.4%), where the percentages are of those energies' mean size. Its outer atoms shift off their symmetric places, in patterns that lie within 0.02 eV a cell of one another. The film is taken to be this form of the crystal, though it may grow in another, or be amorphous.", "method": "Plane-wave PAW DFT in our DFT code. rev-vdW-DF2 made the structures and vibrations, from starts that learned potentials proposed, and r²SCAN+rVV10, optB88-vdW and RPBE are single points on those structures. optB88-vdW is close kin to rev-vdW-DF2, so their agreement shows little, and RPBE has no dispersion, so it binds large fragments too weakly. A star marks what is adsorbed. Each fragment is alone in its cell on a clean face, where a film that grows is crowded and rough. Energies are electronic, with no zero-point energy unless they say so. The slab is Mo24Si60, with its lowest 48 atoms held, in a cell of 1.24 nm² by 22.5 Å, with a dipole correction. Its k-mesh is 2×2 shifted for structures and 3×3 for energies, which are extrapolated from a Gaussian smearing of 0.2 eV. Each energy had a search for lower electronic states. rev-vdW-DF2's also tested for a magnet, and the other methods have spin only where it found one. Wavenumbers are with the slab held still, so by the reduced mass the stretch of a bond to one of its atoms is too low, by up to about half where that atom is much the lighter. Reactants and products are each at their lowest found, and apart, from runs that aren't among those timed here. Atoms count as bonded within 1.22 times the sum of their covalent radii plus 0.1 Å, and hollows of different stacking aren't told apart.", "search": "The learned potential PET-MAD began 18 scans and 40 guesses with the bonds half made, and refined the lowest, which it also tried at 24 other places. Another learned potential climbed from 32 copies of the lowest tops. DFT tried 2 of the lowest paths, and a lower one may exist. Moves between sites and conformers are taken to be faster than the step. One calculator jumped between all these structures, which is the likely cause of any warning on its trajectory's energy.", "known_errors": ["Against 15 barriers of small molecules on Ru, Rh, Ir and NiAl, derived from measurements (three are those of functionals that match molecular beams, one of them RPBE), the mean absolute error was 0.41 eV (46% of the mean size) in rev-vdW-DF2, 0.50 (55%) in r²SCAN+rVV10, 0.35 (39%) in optB88-vdW and 0.16 (18%) in RPBE. On average rev-vdW-DF2 put the 7 from the gas 0.56 eV (77%) too low, the 5 splittings on the surface 0.29 eV (31%) too low and the 3 recombinations 0.28 eV (22%) too high. In rev-vdW-DF2, 29 differences between them of over 0.2 eV (0.87 on average) were 58% off, and 86% had the right sign. So rev-vdW-DF2 missed our pass mark (0.2 eV and 25%, with differences under 50% off and 85% right in sign). RPBE met it. Trends between faces are barely tested. No measured case had a halogen, a precursor or a large ligand, or was on Mo or a silicide.", "No measured case had B, Si, P, a bare cluster or a C–C scission, and the error in an energy of formation grows with each atom.", "A random 162 steps were searched again on PET-MAD alone, about three times as hard and from another seed. In rev-vdW-DF2 its top was over 0.1 eV lower (about 14% of a typical barrier) in 24, and that much higher in 11. Only 10 of the lower ones were converged saddles that lead to the products, and those were at most 0.5 eV lower.", "As a test of the program alone, VASP made r²SCAN+rVV10 single points on the same structures for 1099 steps of smaller fragments without spin. Its barriers differed from our DFT code's by a mean 0.004 eV (0.6% of their mean size), and by at most 0.03."], "outcome": "The top is a saddle that was converged on DFT's forces, with a negative curvature along its mode. DFT relaxations from its two sides gave the structures before and after it. Those could stop at 0.05 eV/Å, so either may be a shelf and no true minimum.", "top_above_the_reactants_eV": {"rev-vdW-DF2": 2.65, "r²SCAN+rVV10": 2.8, "optB88-vdW": 2.6, "RPBE": 2.62, "range": "0.20 eV, 7% of their mean size (0.20 eV without RPBE)"}, "reaction_energy_eV": {"rev-vdW-DF2": 0.54, "r²SCAN+rVV10": 0.24, "optB88-vdW": 0.4, "RPBE": 0.22, "range": "0.32 eV, 91% of their mean size (0.30 eV without RPBE)", "signs": "agree"}, "rates": {"about": "By transition-state theory, at kT/h over the highest in free energy of the top and the two sides, with no tunnelling, diffusion or count of equivalent paths. Where two fragments meet, a constant is per site, and is to be multiplied by both coverages. The adsorbate's atoms vibrate harmonically on a rigid slab, with imaginary modes and those under 50 cm⁻¹ raised to that, which understates the entropy of what is loosely bound.", "°C": [200, 300, 400], "forward": {"rev-vdW-DF2_zero_point_change_to_the_top_eV": -0.11, "rev-vdW-DF2_prefactor_over_the_top_at_300_°C_per_s": "2.8e+13", "log10_rate_constant_per_s": {"rev-vdW-DF2": [-13.7, -8.9, -5.5], "r²SCAN+rVV10": [-15.4, -10.3, -6.6], "optB88-vdW": [-13.2, -8.5, -5.1], "RPBE": [-13.4, -8.6, -5.3], "range": [2.2, 1.8, 1.5], "range_without_RPBE": [2.2, 1.8, 1.5]}}, "backward": {"rev-vdW-DF2_zero_point_change_to_the_top_eV": -0.06, "rev-vdW-DF2_prefactor_over_the_top_at_300_°C_per_s": "2.8e+12", "log10_rate_constant_per_s": {"rev-vdW-DF2": [-9.4, -5.6, -2.9], "r²SCAN+rVV10": [-14.2, -9.6, -6.3], "optB88-vdW": [-10.3, -6.3, -3.5], "RPBE": [-12.4, -8.1, -5.0], "range": [4.8, 4.0, 3.4], "range_without_RPBE": [4.8, 4.0, 3.4]}}}, "in_rev-vdW-DF2": {"apart": {"chain-C6*": "C to 1 Mo and 2 Si; C to 1 Mo and 1 Si (×3); C to 1 Si; C to 2 Si", "CCC*": "C to 1 Mo and 2 Si; C to 1 Mo; C to 1 Mo and 1 Si"}, "along_the_path": {"before": {"eV_against_the_top_on_the_structures_mesh": -2.62, "parting_C3–C4_Å": 1.47, "bonded": "C to 1 Mo and 2 Si; C to 1 Mo and 1 Si (×3); C to 1 Si; C to 2 Si"}, "top": {"eV_against_the_top_on_the_structures_mesh": 0.0, "parting_C3–C4_Å": 2.64, "bonded": "C to 1 Mo and 2 Si (×2); C to 1 Mo and 1 Si (×2); C to 1 Si; C to 2 Si"}, "after": {"eV_against_the_top_on_the_structures_mesh": -0.23, "parting_C3–C4_Å": 3.53, "bonded": "C to 1 Mo and 2 Si (×3); C to 1 Mo and 1 Si; C to 1 Si; C to 2 Si"}}, "at_the_top": {"bonds_to_the_slab_Å": {"C1–Si(s)": [1.84, 2.01], "C1–Mo(s)": [2.29], "C2–Si(s)": [1.93], "C2–Mo(s)": [2.3], "C3–Si(s)": [1.84, 2.17], "C3–Mo(s)": [2.33], "C4–Si(s)": [1.83], "C4–Mo(s)": [2.24], "C5–Si(s)": [1.91], "C6–Si(s)": [1.83, 1.88]}, "own_bonds_Å": {"C1–C2": 1.42, "C2–C3": 1.36, "C4–C5": 1.37, "C5–C6": 1.41}, "bader_charge_e": -6.12, "bader_charges_e": {"C1": -1.4, "C2": -0.64, "C3": -0.98, "C4": -0.99, "C5": -0.65, "C6": -1.46}, "work_function_eV": {"clean": 4.58, "with_it": 4.66}, "d_band_centre_of_the_bonded_atoms_when_clean_eV": -0.28, "largest_move_of_a_slab_atom_Å": 0.63, "wavenumbers_cm-1": "260i 231 343 364 410 419 450 484 514 533 567 591 645 736 1049 1091 1353 1468", "structure_Å": "C1 0.00 0.00 0.13; C2 0.85 1.05 0.56; C3 2.18 1.28 0.75; C4 2.73 -1.30 0.63; C5 1.89 -2.34 0.97; C6 2.03 -3.74 0.96; Si(s) -0.56 0.71 -1.67; Mo(s) 1.93 -0.13 -1.09; Si(s) 0.18 -1.83 0.28; Si(s) 1.00 2.74 -0.34; Si(s) 3.94 1.38 0.19; Si(s) 4.34 -0.99 -0.17; Si(s) 0.78 -4.54 -0.10; Si(s) 3.46 -4.60 0.10"}}, "doubts": ["Some of these results are doubtful; see the notes after them."], "notes_on_the_results": {"doubts": ["CCC* moves distant atoms of the slab by up to 0.52 Å, so its energy may include a change of the face itself."]}, "run_times": ["a search for a fragment's poses with the learned potential PET-MAD (90 atoms): 874 s on 16 vCPUs (Intel Xeon).", "a search for a step's saddles with the learned potential PET-MAD (90 atoms): 721 s on 16 vCPUs (Intel Xeon).", "rev-vdW-DF2 search for a saddle and its ends in our DFT code, with the learned potential PET-MAD choosing the steps, 2 runs (90 atoms): 377 to 392 s each on 16 vCPUs (AMD EPYC).", "rev-vdW-DF2 relaxation of a slab in our DFT code (84 atoms): 23 s on 16 vCPUs (AMD EPYC).", "rev-vdW-DF2 single point on a slab in our DFT code, with a search for lower electronic states, 3 runs (84 to 90 atoms): 14 to 491 s each on 16 vCPUs (AMD EPYC, Intel Xeon).", "r²SCAN+rVV10 single point on a slab in our DFT code, with a search for lower electronic states, 2 runs (84 to 90 atoms): 67 to 227 s each on 16 vCPUs (AMD EPYC, Intel Xeon).", "optB88-vdW single point on a slab in our DFT code, with a search for lower electronic states, 2 runs (84 to 90 atoms): 36 to 101 s each on 16 vCPUs (AMD EPYC, Intel Xeon).", "RPBE single point on a slab in our DFT code, with a search for lower electronic states, 2 runs (84 to 90 atoms): 15 to 39 s each on 16 vCPUs (AMD EPYC, Intel Xeon).", "searches for saddles and their ends with a learned potential, and not DFT (90 atoms): 39 s on one shared H100.", "rev-vdW-DF2 force constants of an adsorbate by finite differences in our DFT code (90 atoms): 562 s on 16 vCPUs (Intel Xeon)."]}